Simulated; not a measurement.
{"series": "A molecule breaks one of a surface atom's bonds (the etchant: HF; the proton's relay: none; the surface: Ge(110), with one H on each top Ge atom; the site: 1; the bond: to *GeH (a chain bond); the atom's bonds to the solid: 3)", "what_changes": "the atom's end groups", "about": "These values are gathered from the members' own records, and the series may have further members that aren't given here. A pair of members is compared in the methods that have both. The methods disagree on it if two put it in opposite orders, each by more than any stated margin, and it's otherwise too close to tell if one is within that margin. Signs are counted likewise. A percentage is null where the mean size is within the margin. Agreement between methods doesn't show that they're right.", "quantities": [{"quantity": "the barrier from the lowest earlier minimum on the surface to the saddle, in eV", "methods_and_checks": ["Plane-wave PAW DFT on slabs in VASP 6.6.1, with no zero-point terms. A learned potential proposed the structures, r²SCAN+rVV10 converged them, and any other method is a single point on those. Where 17 saddles from the same search were set against experiments, mostly for small molecules on silicon and metals, r²SCAN+rVV10's energy from the gas was off by 0.38 eV on average (70% of their mean size), and too low in 16. Against seven measured activation energies of eliminations from silanes, halodisilanes and germanes in the gas, r²SCAN+rVV10 with zero-point terms was off by 0.18 eV on average (8%), and missed our mark on the changes between like reactions (0.28 eV off, or about 100% of their mean size). On those molecules ωB97M-V (7%) and CCSD(T) (5%) met our marks. The highest step of one atom's removal didn't predict the measured activation energies of eight whole etches of Si and SiO₂, and missed our mark. Three of those, all by halogens or their atoms, had a stage for which no path to a stable product was found, and the other five were off by 0.8 eV on average (about 80%). These checks, and any counts of repeated searches, are from calculations in our DFT code, another code. The quickest 26 of 28 steps that were searched afresh in both codes had the same sort of outcome, though in one a search found only a part of the path. Their r²SCAN+rVV10 barriers and other energies differed by a mean 0.018 eV (under 2%), and by at most 0.05 eV but for two reaction energies (0.13 and 0.28 eV), whose searches probably found different products. The other 2 weren't compared. RPBE has no dispersion term, so can put a state that dispersion binds, as it does a large adsorbed molecule, far too high. The methods' agreement is therefore also counted without it. A value “on a cluster” is a hybrid's on the slab, corrected to the named method on a cluster that is cut from it, and so isn't independent of that hybrid's."], "members": [{"member": "(CH₃)", "r²SCAN+rVV10": 2.1, "HSE06-D3(BJ)": 2.37, "rev-vdW-DF2": 1.96, "RPBE": 2.35, "ωB97M-V on a cluster": 2.35}, {"member": "(NH₂)", "r²SCAN+rVV10": 2.29, "HSE06-D3(BJ)": 2.53, "rev-vdW-DF2": 2.2, "RPBE": 2.42, "ωB97M-V on a cluster": 2.53}, {"member": "(OCH₃)", "r²SCAN+rVV10": 2.14, "HSE06-D3(BJ)": 2.37, "rev-vdW-DF2": 2.01, "RPBE": 2.18, "ωB97M-V on a cluster": 2.39}, {"member": "(OH)", "r²SCAN+rVV10": 2.11, "HSE06-D3(BJ)": 2.36, "rev-vdW-DF2": 2.0, "RPBE": 2.18, "ωB97M-V on a cluster": 2.39}, {"member": "Br", "note": "Its highest saddle adds the acid across the bond the other way round, and the H and the halogen then change places. ", "r²SCAN+rVV10": 2.07, "HSE06-D3(BJ)": 2.23, "rev-vdW-DF2": 1.99, "RPBE": 2.28}, {"member": "Cl", "note": "Its highest saddle adds the acid across the bond the other way round, and the H and the halogen then change places. ", "r²SCAN+rVV10": 2.08, "HSE06-D3(BJ)": 2.26, "rev-vdW-DF2": 1.94, "RPBE": 2.18}, {"member": "F", "r²SCAN+rVV10": 1.99, "HSE06-D3(BJ)": 2.22, "rev-vdW-DF2": 1.93, "RPBE": 2.19, "ωB97M-V on a cluster": 2.27}, {"member": "H", "r²SCAN+rVV10": 1.91, "HSE06-D3(BJ)": 2.08, "rev-vdW-DF2": 1.8, "RPBE": 2.04, "ωB97M-V on a cluster": 2.12}], "agreement": {"margin": 0.03, "all methods but RPBE and ωB97M-V on a cluster": {"on_each_member's_sign": {"agree": 8, "disagree": 0}, "on_each_pair's_order": {"agree": 16, "disagree": 0, "too_close_to_tell": 12}}, "all methods": {"on_each_member's_sign": {"agree": 8, "disagree": 0}, "on_each_pair's_order": {"agree": 13, "disagree": 4, "too_close_to_tell": 11}}, "HSE06-D3(BJ) against r²SCAN+rVV10": {"on_each_member's_sign": {"agree": 8, "disagree": 0}, "on_each_pair's_order": {"agree": 20, "disagree": 0, "too_close_to_tell": 8}, "mean_difference": 0.216, "mean_absolute_difference_as_percent_of_the_mean_size": 10.4, "mean_absolute_difference_in_changes_between_members_as_percent_of_their_mean_size": 38.0}, "rev-vdW-DF2 against r²SCAN+rVV10": {"on_each_member's_sign": {"agree": 8, "disagree": 0}, "on_each_pair's_order": {"agree": 18, "disagree": 0, "too_close_to_tell": 10}, "mean_difference": -0.108, "mean_absolute_difference_as_percent_of_the_mean_size": 5.2, "mean_absolute_difference_in_changes_between_members_as_percent_of_their_mean_size": 27.6}, "RPBE against r²SCAN+rVV10": {"on_each_member's_sign": {"agree": 8, "disagree": 0}, "on_each_pair's_order": {"agree": 15, "disagree": 3, "too_close_to_tell": 10}, "mean_difference": 0.141, "mean_absolute_difference_as_percent_of_the_mean_size": 6.8, "mean_absolute_difference_in_changes_between_members_as_percent_of_their_mean_size": 69.6}, "ωB97M-V on a cluster against r²SCAN+rVV10": {"on_each_member's_sign": {"agree": 6, "disagree": 0}, "on_each_pair's_order": {"agree": 13, "disagree": 0, "too_close_to_tell": 2}, "mean_difference": 0.252, "mean_absolute_difference_as_percent_of_the_mean_size": 12.0, "mean_absolute_difference_in_changes_between_members_as_percent_of_their_mean_size": 19.9}}}, {"quantity": "the largest rise on the whole way from the reactants to the products, any desorption included, in eV", "methods_and_checks": ["Plane-wave PAW DFT on slabs in VASP 6.6.1, with no zero-point terms. A learned potential proposed the structures, r²SCAN+rVV10 converged them, and any other method is a single point on those. Where 17 saddles from the same search were set against experiments, mostly for small molecules on silicon and metals, r²SCAN+rVV10's energy from the gas was off by 0.38 eV on average (70% of their mean size), and too low in 16. Against seven measured activation energies of eliminations from silanes, halodisilanes and germanes in the gas, r²SCAN+rVV10 with zero-point terms was off by 0.18 eV on average (8%), and missed our mark on the changes between like reactions (0.28 eV off, or about 100% of their mean size). On those molecules ωB97M-V (7%) and CCSD(T) (5%) met our marks. The highest step of one atom's removal didn't predict the measured activation energies of eight whole etches of Si and SiO₂, and missed our mark. Three of those, all by halogens or their atoms, had a stage for which no path to a stable product was found, and the other five were off by 0.8 eV on average (about 80%). These checks, and any counts of repeated searches, are from calculations in our DFT code, another code. The quickest 26 of 28 steps that were searched afresh in both codes had the same sort of outcome, though in one a search found only a part of the path. Their r²SCAN+rVV10 barriers and other energies differed by a mean 0.018 eV (under 2%), and by at most 0.05 eV but for two reaction energies (0.13 and 0.28 eV), whose searches probably found different products. The other 2 weren't compared. RPBE has no dispersion term, so can put a state that dispersion binds, as it does a large adsorbed molecule, far too high. The methods' agreement is therefore also counted without it. A value “on a cluster” is a hybrid's on the slab, corrected to the named method on a cluster that is cut from it, and so isn't independent of that hybrid's."], "members": [{"member": "(CH₃)", "r²SCAN+rVV10": 2.1, "HSE06-D3(BJ)": 2.37, "rev-vdW-DF2": 1.96, "RPBE": 2.35, "ωB97M-V on a cluster": 2.35}, {"member": "(NH₂)", "r²SCAN+rVV10": 2.29, "HSE06-D3(BJ)": 2.53, "rev-vdW-DF2": 2.2, "RPBE": 2.42, "ωB97M-V on a cluster": 2.53}, {"member": "(OCH₃)", "r²SCAN+rVV10": 2.14, "HSE06-D3(BJ)": 2.37, "rev-vdW-DF2": 2.01, "RPBE": 2.18, "ωB97M-V on a cluster": 2.39}, {"member": "(OH)", "r²SCAN+rVV10": 2.11, "HSE06-D3(BJ)": 2.36, "rev-vdW-DF2": 2.0, "RPBE": 2.18, "ωB97M-V on a cluster": 2.39}, {"member": "Br", "note": "Its highest saddle adds the acid across the bond the other way round, and the H and the halogen then change places. ", "r²SCAN+rVV10": 2.07, "HSE06-D3(BJ)": 2.23, "rev-vdW-DF2": 1.99, "RPBE": 2.28}, {"member": "Cl", "note": "Its highest saddle adds the acid across the bond the other way round, and the H and the halogen then change places. ", "r²SCAN+rVV10": 2.08, "HSE06-D3(BJ)": 2.26, "rev-vdW-DF2": 1.94, "RPBE": 2.18}, {"member": "F", "r²SCAN+rVV10": 1.99, "HSE06-D3(BJ)": 2.22, "rev-vdW-DF2": 1.93, "RPBE": 2.19, "ωB97M-V on a cluster": 2.27}, {"member": "H", "r²SCAN+rVV10": 1.91, "HSE06-D3(BJ)": 2.08, "rev-vdW-DF2": 1.8, "RPBE": 2.04, "ωB97M-V on a cluster": 2.12}], "agreement": {"margin": 0.03, "all methods but RPBE and ωB97M-V on a cluster": {"on_each_member's_sign": {"agree": 8, "disagree": 0}, "on_each_pair's_order": {"agree": 16, "disagree": 0, "too_close_to_tell": 12}}, "all methods": {"on_each_member's_sign": {"agree": 8, "disagree": 0}, "on_each_pair's_order": {"agree": 13, "disagree": 4, "too_close_to_tell": 11}}, "HSE06-D3(BJ) against r²SCAN+rVV10": {"on_each_member's_sign": {"agree": 8, "disagree": 0}, "on_each_pair's_order": {"agree": 20, "disagree": 0, "too_close_to_tell": 8}, "mean_difference": 0.216, "mean_absolute_difference_as_percent_of_the_mean_size": 10.4, "mean_absolute_difference_in_changes_between_members_as_percent_of_their_mean_size": 38.0}, "rev-vdW-DF2 against r²SCAN+rVV10": {"on_each_member's_sign": {"agree": 8, "disagree": 0}, "on_each_pair's_order": {"agree": 18, "disagree": 0, "too_close_to_tell": 10}, "mean_difference": -0.108, "mean_absolute_difference_as_percent_of_the_mean_size": 5.2, "mean_absolute_difference_in_changes_between_members_as_percent_of_their_mean_size": 27.6}, "RPBE against r²SCAN+rVV10": {"on_each_member's_sign": {"agree": 8, "disagree": 0}, "on_each_pair's_order": {"agree": 15, "disagree": 3, "too_close_to_tell": 10}, "mean_difference": 0.141, "mean_absolute_difference_as_percent_of_the_mean_size": 6.8, "mean_absolute_difference_in_changes_between_members_as_percent_of_their_mean_size": 69.6}, "ωB97M-V on a cluster against r²SCAN+rVV10": {"on_each_member's_sign": {"agree": 6, "disagree": 0}, "on_each_pair's_order": {"agree": 13, "disagree": 0, "too_close_to_tell": 2}, "mean_difference": 0.252, "mean_absolute_difference_as_percent_of_the_mean_size": 12.0, "mean_absolute_difference_in_changes_between_members_as_percent_of_their_mean_size": 19.9}}}, {"quantity": "the saddle's energy from the gas, in eV", "methods_and_checks": ["Plane-wave PAW DFT on slabs in VASP 6.6.1, with no zero-point terms. A learned potential proposed the structures, r²SCAN+rVV10 converged them, and any other method is a single point on those. Where 17 saddles from the same search were set against experiments, mostly for small molecules on silicon and metals, r²SCAN+rVV10's energy from the gas was off by 0.38 eV on average (70% of their mean size), and too low in 16. Against seven measured activation energies of eliminations from silanes, halodisilanes and germanes in the gas, r²SCAN+rVV10 with zero-point terms was off by 0.18 eV on average (8%), and missed our mark on the changes between like reactions (0.28 eV off, or about 100% of their mean size). On those molecules ωB97M-V (7%) and CCSD(T) (5%) met our marks. The highest step of one atom's removal didn't predict the measured activation energies of eight whole etches of Si and SiO₂, and missed our mark. Three of those, all by halogens or their atoms, had a stage for which no path to a stable product was found, and the other five were off by 0.8 eV on average (about 80%). These checks, and any counts of repeated searches, are from calculations in our DFT code, another code. The quickest 26 of 28 steps that were searched afresh in both codes had the same sort of outcome, though in one a search found only a part of the path. Their r²SCAN+rVV10 barriers and other energies differed by a mean 0.018 eV (under 2%), and by at most 0.05 eV but for two reaction energies (0.13 and 0.28 eV), whose searches probably found different products. The other 2 weren't compared. RPBE has no dispersion term, so can put a state that dispersion binds, as it does a large adsorbed molecule, far too high. The methods' agreement is therefore also counted without it. A value “on a cluster” is a hybrid's on the slab, corrected to the named method on a cluster that is cut from it, and so isn't independent of that hybrid's."], "members": [{"member": "(CH₃)", "r²SCAN+rVV10": 1.89, "HSE06-D3(BJ)": 2.19, "rev-vdW-DF2": 1.77, "RPBE": 2.31, "ωB97M-V on a cluster": 2.19}, {"member": "(NH₂)", "r²SCAN+rVV10": 1.66, "HSE06-D3(BJ)": 1.93, "rev-vdW-DF2": 1.59, "RPBE": 2.0, "ωB97M-V on a cluster": 1.97}, {"member": "(OCH₃)", "r²SCAN+rVV10": 1.63, "HSE06-D3(BJ)": 1.91, "rev-vdW-DF2": 1.55, "RPBE": 2.0, "ωB97M-V on a cluster": 1.96}, {"member": "(OH)", "r²SCAN+rVV10": 1.56, "HSE06-D3(BJ)": 1.83, "rev-vdW-DF2": 1.48, "RPBE": 1.87, "ωB97M-V on a cluster": 1.88}, {"member": "Br", "note": "Its highest saddle adds the acid across the bond the other way round, and the H and the halogen then change places. ", "r²SCAN+rVV10": 1.79, "HSE06-D3(BJ)": 1.97, "rev-vdW-DF2": 1.72, "RPBE": 2.15}, {"member": "Cl", "note": "Its highest saddle adds the acid across the bond the other way round, and the H and the halogen then change places. ", "r²SCAN+rVV10": 1.76, "HSE06-D3(BJ)": 1.97, "rev-vdW-DF2": 1.64, "RPBE": 2.03}, {"member": "F", "r²SCAN+rVV10": 1.54, "HSE06-D3(BJ)": 1.81, "rev-vdW-DF2": 1.51, "RPBE": 1.97, "ωB97M-V on a cluster": 1.86}, {"member": "H", "r²SCAN+rVV10": 1.75, "HSE06-D3(BJ)": 1.94, "rev-vdW-DF2": 1.65, "RPBE": 2.03, "ωB97M-V on a cluster": 1.99}], "agreement": {"margin": 0.03, "all methods but RPBE and ωB97M-V on a cluster": {"on_each_member's_sign": {"agree": 8, "disagree": 0}, "on_each_pair's_order": {"agree": 21, "disagree": 0, "too_close_to_tell": 7}}, "all methods": {"on_each_member's_sign": {"agree": 8, "disagree": 0}, "on_each_pair's_order": {"agree": 17, "disagree": 0, "too_close_to_tell": 11}}, "HSE06-D3(BJ) against r²SCAN+rVV10": {"on_each_member's_sign": {"agree": 8, "disagree": 0}, "on_each_pair's_order": {"agree": 21, "disagree": 0, "too_close_to_tell": 7}, "mean_difference": 0.246, "mean_absolute_difference_as_percent_of_the_mean_size": 14.5, "mean_absolute_difference_in_changes_between_members_as_percent_of_their_mean_size": 36.0}, "rev-vdW-DF2 against r²SCAN+rVV10": {"on_each_member's_sign": {"agree": 8, "disagree": 0}, "on_each_pair's_order": {"agree": 24, "disagree": 0, "too_close_to_tell": 4}, "mean_difference": -0.0837, "mean_absolute_difference_as_percent_of_the_mean_size": 4.9, "mean_absolute_difference_in_changes_between_members_as_percent_of_their_mean_size": 23.8}, "RPBE against r²SCAN+rVV10": {"on_each_member's_sign": {"agree": 8, "disagree": 0}, "on_each_pair's_order": {"agree": 18, "disagree": 0, "too_close_to_tell": 10}, "mean_difference": 0.347, "mean_absolute_difference_as_percent_of_the_mean_size": 20.5, "mean_absolute_difference_in_changes_between_members_as_percent_of_their_mean_size": 49.5}, "ωB97M-V on a cluster against r²SCAN+rVV10": {"on_each_member's_sign": {"agree": 6, "disagree": 0}, "on_each_pair's_order": {"agree": 11, "disagree": 0, "too_close_to_tell": 4}, "mean_difference": 0.303, "mean_absolute_difference_as_percent_of_the_mean_size": 18.1, "mean_absolute_difference_in_changes_between_members_as_percent_of_their_mean_size": 22.1}}}, {"quantity": "the adsorption energy, in eV", "methods_and_checks": ["Plane-wave PAW DFT on slabs in VASP 6.6.1, with no zero-point terms. A learned potential proposed the structures, r²SCAN+rVV10 converged them, and any other method is a single point on those. Where 17 saddles from the same search were set against experiments, mostly for small molecules on silicon and metals, r²SCAN+rVV10's energy from the gas was off by 0.38 eV on average (70% of their mean size), and too low in 16. Against seven measured activation energies of eliminations from silanes, halodisilanes and germanes in the gas, r²SCAN+rVV10 with zero-point terms was off by 0.18 eV on average (8%), and missed our mark on the changes between like reactions (0.28 eV off, or about 100% of their mean size). On those molecules ωB97M-V (7%) and CCSD(T) (5%) met our marks. The highest step of one atom's removal didn't predict the measured activation energies of eight whole etches of Si and SiO₂, and missed our mark. Three of those, all by halogens or their atoms, had a stage for which no path to a stable product was found, and the other five were off by 0.8 eV on average (about 80%). These checks, and any counts of repeated searches, are from calculations in our DFT code, another code. The quickest 26 of 28 steps that were searched afresh in both codes had the same sort of outcome, though in one a search found only a part of the path. Their r²SCAN+rVV10 barriers and other energies differed by a mean 0.018 eV (under 2%), and by at most 0.05 eV but for two reaction energies (0.13 and 0.28 eV), whose searches probably found different products. The other 2 weren't compared. RPBE has no dispersion term, so can put a state that dispersion binds, as it does a large adsorbed molecule, far too high. The methods' agreement is therefore also counted without it. A value “on a cluster” is a hybrid's on the slab, corrected to the named method on a cluster that is cut from it, and so isn't independent of that hybrid's."], "members": [{"member": "(CH₃)", "r²SCAN+rVV10": -0.21, "HSE06-D3(BJ)": -0.18, "rev-vdW-DF2": -0.19, "RPBE": -0.03, "ωB97M-V on a cluster": -0.16}, {"member": "(NH₂)", "r²SCAN+rVV10": -0.63, "HSE06-D3(BJ)": -0.6, "rev-vdW-DF2": -0.61, "RPBE": -0.42, "ωB97M-V on a cluster": -0.57}, {"member": "(OCH₃)", "r²SCAN+rVV10": -0.51, "HSE06-D3(BJ)": -0.46, "rev-vdW-DF2": -0.47, "RPBE": -0.19, "ωB97M-V on a cluster": -0.43}, {"member": "(OH)", "r²SCAN+rVV10": -0.55, "HSE06-D3(BJ)": -0.53, "rev-vdW-DF2": -0.53, "RPBE": -0.31, "ωB97M-V on a cluster": -0.51}, {"member": "Br", "r²SCAN+rVV10": -0.29, "HSE06-D3(BJ)": -0.26, "rev-vdW-DF2": -0.27, "RPBE": -0.13}, {"member": "Cl", "r²SCAN+rVV10": -0.32, "HSE06-D3(BJ)": -0.29, "rev-vdW-DF2": -0.3, "RPBE": -0.14}, {"member": "F", "r²SCAN+rVV10": -0.45, "HSE06-D3(BJ)": -0.41, "rev-vdW-DF2": -0.42, "RPBE": -0.22, "ωB97M-V on a cluster": -0.41}, {"member": "H", "r²SCAN+rVV10": -0.17, "HSE06-D3(BJ)": -0.15, "rev-vdW-DF2": -0.15, "RPBE": -0.01, "ωB97M-V on a cluster": -0.13}], "agreement": {"margin": 0.03, "all methods but RPBE and ωB97M-V on a cluster": {"on_each_member's_sign": {"agree": 8, "disagree": 0}, "on_each_pair's_order": {"agree": 26, "disagree": 0, "too_close_to_tell": 2}}, "all methods": {"on_each_member's_sign": {"agree": 6, "disagree": 0, "too_close_to_tell": 2}, "on_each_pair's_order": {"agree": 25, "disagree": 0, "too_close_to_tell": 3}}, "HSE06-D3(BJ) against r²SCAN+rVV10": {"on_each_member's_sign": {"agree": 8, "disagree": 0}, "on_each_pair's_order": {"agree": 26, "disagree": 0, "too_close_to_tell": 2}, "mean_difference": 0.0313, "mean_absolute_difference_as_percent_of_the_mean_size": 8.0, "mean_absolute_difference_in_changes_between_members_as_percent_of_their_mean_size": 5.4}, "rev-vdW-DF2 against r²SCAN+rVV10": {"on_each_member's_sign": {"agree": 8, "disagree": 0}, "on_each_pair's_order": {"agree": 27, "disagree": 0, "too_close_to_tell": 1}, "mean_difference": 0.0238, "mean_absolute_difference_as_percent_of_the_mean_size": 6.1, "mean_absolute_difference_in_changes_between_members_as_percent_of_their_mean_size": 3.3}, "RPBE against r²SCAN+rVV10": {"on_each_member's_sign": {"agree": 6, "disagree": 0, "too_close_to_tell": 2}, "on_each_pair's_order": {"agree": 25, "disagree": 0, "too_close_to_tell": 3}, "mean_difference": 0.21, "mean_absolute_difference_as_percent_of_the_mean_size": 53.7, "mean_absolute_difference_in_changes_between_members_as_percent_of_their_mean_size": 29.8}, "ωB97M-V on a cluster against r²SCAN+rVV10": {"on_each_member's_sign": {"agree": 6, "disagree": 0}, "on_each_pair's_order": {"agree": 13, "disagree": 0, "too_close_to_tell": 2}, "mean_difference": 0.0517, "mean_absolute_difference_as_percent_of_the_mean_size": 12.3, "mean_absolute_difference_in_changes_between_members_as_percent_of_their_mean_size": 8.0}}}, {"quantity": "the reaction energy, in eV", "methods_and_checks": ["Plane-wave PAW DFT on slabs in VASP 6.6.1, with no zero-point terms. A learned potential proposed the structures, r²SCAN+rVV10 converged them, and any other method is a single point on those. Where 17 saddles from the same search were set against experiments, mostly for small molecules on silicon and metals, r²SCAN+rVV10's energy from the gas was off by 0.38 eV on average (70% of their mean size), and too low in 16. Against seven measured activation energies of eliminations from silanes, halodisilanes and germanes in the gas, r²SCAN+rVV10 with zero-point terms was off by 0.18 eV on average (8%), and missed our mark on the changes between like reactions (0.28 eV off, or about 100% of their mean size). On those molecules ωB97M-V (7%) and CCSD(T) (5%) met our marks. The highest step of one atom's removal didn't predict the measured activation energies of eight whole etches of Si and SiO₂, and missed our mark. Three of those, all by halogens or their atoms, had a stage for which no path to a stable product was found, and the other five were off by 0.8 eV on average (about 80%). These checks, and any counts of repeated searches, are from calculations in our DFT code, another code. The quickest 26 of 28 steps that were searched afresh in both codes had the same sort of outcome, though in one a search found only a part of the path. Their r²SCAN+rVV10 barriers and other energies differed by a mean 0.018 eV (under 2%), and by at most 0.05 eV but for two reaction energies (0.13 and 0.28 eV), whose searches probably found different products. The other 2 weren't compared. RPBE has no dispersion term, so can put a state that dispersion binds, as it does a large adsorbed molecule, far too high. The methods' agreement is therefore also counted without it. A value “on a cluster” is a hybrid's on the slab, corrected to the named method on a cluster that is cut from it, and so isn't independent of that hybrid's."], "members": [{"member": "(CH₃)", "note": "It's to the lowest product found. The path's own is +0.70 eV in r²SCAN+rVV10. ", "r²SCAN+rVV10": 0.47, "HSE06-D3(BJ)": 0.7, "rev-vdW-DF2": 0.56, "RPBE": 1.06}, {"member": "(NH₂)", "note": "It's to the lowest product found. The path's own is +0.70 eV in r²SCAN+rVV10. ", "r²SCAN+rVV10": 0.38, "HSE06-D3(BJ)": 0.61, "rev-vdW-DF2": 0.5, "RPBE": 0.99}, {"member": "(OCH₃)", "note": "It's to the lowest product found. The path's own is +0.52 eV in r²SCAN+rVV10. ", "r²SCAN+rVV10": 0.34, "HSE06-D3(BJ)": 0.55, "rev-vdW-DF2": 0.45, "RPBE": 1.0}, {"member": "(OH)", "note": "It's to the lowest product found. The path's own is +0.43 eV in r²SCAN+rVV10. ", "r²SCAN+rVV10": 0.31, "HSE06-D3(BJ)": 0.52, "rev-vdW-DF2": 0.44, "RPBE": 0.91}, {"member": "Br", "note": "It's to the lowest product found. The path's own is +1.00 eV in r²SCAN+rVV10. ", "r²SCAN+rVV10": 0.64, "HSE06-D3(BJ)": 0.85, "rev-vdW-DF2": 0.72, "RPBE": 1.19}, {"member": "Cl", "note": "It's to the lowest product found, which is at another bond or site than the path. The path's own is +0.90 eV in r²SCAN+rVV10. ", "r²SCAN+rVV10": 0.59, "HSE06-D3(BJ)": 0.8, "rev-vdW-DF2": 0.68, "RPBE": 1.15}, {"member": "F", "r²SCAN+rVV10": 0.36, "HSE06-D3(BJ)": 0.56, "rev-vdW-DF2": 0.47, "RPBE": 0.96, "ωB97M-V on a cluster": 0.4}, {"member": "H", "r²SCAN+rVV10": 0.55, "HSE06-D3(BJ)": 0.7, "rev-vdW-DF2": 0.6, "RPBE": 1.01, "ωB97M-V on a cluster": 0.53}], "agreement": {"margin": 0.03, "all methods but RPBE and ωB97M-V on a cluster": {"on_each_member's_sign": {"agree": 8, "disagree": 0}, "on_each_pair's_order": {"agree": 23, "disagree": 0, "too_close_to_tell": 5}}, "all methods": {"on_each_member's_sign": {"agree": 8, "disagree": 0}, "on_each_pair's_order": {"agree": 20, "disagree": 1, "too_close_to_tell": 7}}, "HSE06-D3(BJ) against r²SCAN+rVV10": {"on_each_member's_sign": {"agree": 8, "disagree": 0}, "on_each_pair's_order": {"agree": 24, "disagree": 0, "too_close_to_tell": 4}, "mean_difference": 0.206, "mean_absolute_difference_as_percent_of_the_mean_size": 45.3, "mean_absolute_difference_in_changes_between_members_as_percent_of_their_mean_size": 16.8}, "rev-vdW-DF2 against r²SCAN+rVV10": {"on_each_member's_sign": {"agree": 8, "disagree": 0}, "on_each_pair's_order": {"agree": 24, "disagree": 0, "too_close_to_tell": 4}, "mean_difference": 0.0975, "mean_absolute_difference_as_percent_of_the_mean_size": 21.4, "mean_absolute_difference_in_changes_between_members_as_percent_of_their_mean_size": 19.9}, "RPBE against r²SCAN+rVV10": {"on_each_member's_sign": {"agree": 8, "disagree": 0}, "on_each_pair's_order": {"agree": 21, "disagree": 1, "too_close_to_tell": 6}, "mean_difference": 0.579, "mean_absolute_difference_as_percent_of_the_mean_size": 127.2, "mean_absolute_difference_in_changes_between_members_as_percent_of_their_mean_size": 43.4}, "ωB97M-V on a cluster against r²SCAN+rVV10": {"on_each_member's_sign": {"agree": 2, "disagree": 0}, "on_each_pair's_order": {"agree": 1, "disagree": 0}, "mean_difference": 0.01, "mean_absolute_difference_as_percent_of_the_mean_size": 6.6, "mean_absolute_difference_in_changes_between_members_as_percent_of_their_mean_size": 31.6}}}]}